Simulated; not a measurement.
{"material": "YS on InGaP₂(001)", "family": "metallic compounds on III–V and II–VI semiconductors", "design": {"semiconductor": "InGaP2", "face": "(001)", "contact": "YS"}, "name": "YS on InGaP₂(001)", "semiconductor": "InGaP2", "semiconductor_face": "(001)", "contact": "YS", "contact_structure": "relaxed from COD 1539528", "contact_space_group": "Fm-3m", "spin": "none, so any magnetic order is left out", "terminating_element": null, "segregated_element": null, "method": "Periodic cells of alternating semiconductor and contact, each with two interfaces and its own orientation of the contact, which takes the strain. The learned potential PET-MAD chose each cell's endings and arrangement. Our DFT code then relaxed all but the semiconductor's middle in r²SCAN (PAW, 480 eV). A barrier joins r²SCAN's Fermi level to the bulk's HSE06 band edges through the electrostatic potential in that middle, with spin–orbit coupling in the valence edge. It and the interface energy are means of the cell's two interfaces. The interface energy is against the bulk semiconductor and the strained contact, whose strain energy is the learned potential's, at the chemical potentials given, which are in the middle of any range that is left free, and against the pure element for any added atoms. That with no reservoir has each cell at the potentials that favour it least, of those that the two crystals allow with the difference between the two mixed elements held as given. A relaxation has settled once its forces are under 0.12 eV/Å and the next step promises under 0.03 eV, or once they are under 0.35 eV/Å and two steps have gained under 0.03 eV.", "check_against_measurements": {"summary": "This method failed its comparison with measurements on such contacts. Against 47 published barriers of cleanly laid contacts on III–V crystals, nearly all pure metals and two on an antimony-covered face, it was 0.30 eV off (root mean square), and 0.19 eV too low on average. The difference between two contacts on one crystal was 0.22 eV off, which is worse than the 0.17 eV of predicting none, though the difference between two semiconductors under one metal did beat that. These compounds, the ordered alloys and interface energies are unchecked. So these values are this method's, and aren't known to be a real contact's.", "properties": {}}, "notes": ["every interface is clean and at 0 K; the search lets the outer 3 to 4 Å of each crystal mix, which for a reactive metal can take up most or all of the contact, as that may be only 11 Å thick", "the search is short and can miss the lowest arrangement, and the barriers have no image lowering or band bending", "the k-mesh is shifted to leave out the zone's centre, so states at a band's very edge aren't sampled; a negative barrier means that the Fermi level lies in the band, and its size is rough", "VASP supplied the band edges' small steps from the k-mesh to the true extrema, and the spin–orbit shift", "the two mixed elements' chemical potentials differ as the energies of formation of InP and GaP do, or as nearly as the contact allows", "InGaP₂ is an ordered crystal, which stands for the alloy with equal parts"], "caution": "Some of these results are doubtful; see the notes after them.", "electron_barrier_eV": 0.95, "hole_barrier_eV": 0.79, "hse06_band_gap_eV": 1.73, "interface_energy_J_per_m2": 0.15, "interface_energy_with_no_reservoir_J_per_m2": 0.54, "values_are": "means over the cells", "cells_without_a_result": 0, "barrier_standard_error_eV": 0.36, "barrier_standard_error_is": "from these cells' scatter", "chemical_potentials_against_the_elements_eV": {"In": -0.35, "Ga": -0.64, "P": -0.35, "Y": -2.28, "S": -2.28}, "cells": [{"contact_face": "(100)", "contact_strains_percent": [2.4, 2.4], "area_angstrom2": 64.1, "formula": "Ga16In16P36S20Y20", "electron_barrier_eV": 1.61, "hole_barrier_eV": 0.12, "interface_energy_J_per_m2": -0.11, "rough_electron_barriers_at_the_semiconductors_upper_and_lower_faces_from_the_field_in_its_middle_eV": [1.81, 1.42], "k_mesh": [4, 4, 1], "largest_force_eV_per_angstrom": 0.069, "relaxation_settled": true, "thickest_mixed_layer_angstrom": 2.7, "contact_atoms": 40, "contact_atoms_over_3.6_angstrom_from_the_semiconductors": 23, "structure_from_the_learned_potential": {"lattice_angstrom": [[8.004, 0.0, 0.0], [0.0, 8.004, 0.0], [1.992, -2.058, 39.169]], "species": ["S", "S", "Y", "Y", "S", "S", "Y", "Y", "S", "S", "S", "P", "Y", "Y", "Y", "Y", "P", "P", "P", "S", "In", "In", "In", "In", "P", "P", "P", "P", "Ga", "Ga", "Ga", "Ga", "P", "P", "P", "P", "In", "In", "In", "In", "P", "P", "P", "P", "Ga", "Ga", "Ga", "Ga", "P", "P", "P", "P", "In", "In", "In", "In", "P", "P", "P", "P", "Ga", "Ga", "Ga", "Ga", "P", "P", "P", "P", "In", "In", "In", "In", "P", "P", "P", "P", "Ga", "Ga", "Ga", "Ga", "P", "P", "P", "P", "Y", "Y", "Y", "Y", "S", "S", "S", "S", "S", "S", "S", "S", "Y", "Y", "Y", "Y", "Y", "Y", "Y", "Y", "S", "S", "S", "S"], "cartesian_positions_angstrom": [[4.007, 4.022, -16.778], [8.007, 4.022, -16.779], [6.009, 6.022, -16.852], [6.008, 2.027, -16.857], [4.005, 0.028, -16.756], [8.008, 0.028, -16.757], [2.007, 2.029, -16.84], [2.006, 6.022, -16.721], [6.003, 2.048, -14.185], [6.002, 5.987, -14.176], [2.0, 2.055, -14.136], [2.0, 5.999, -14.037], [3.996, 7.999, -13.404], [0.002, 7.998, -13.404], [0.029, 4.052, -13.348], [3.964, 4.051, -13.347], [6.004, 7.998, -11.474], [2.001, 0.028, -11.465], [6.002, 4.015, -11.445], [1.999, 3.98, -11.349], [6.002, 1.991, -9.951], [6.003, 6.019, -9.931], [2.002, 6.105, -9.854], [2.002, 1.91, -9.812], [4.018, 6.002, -8.33], [7.986, 6.001, -8.331], [4.034, 2.015, -8.323], [7.971, 2.015, -8.324], [0.0, 0.005, -7.03], [0.001, 4.009, -7.023], [4.008, 8.009, -7.029], [4.007, 4.01, -7.022], [6.006, -0.002, -5.71], [6.007, 4.004, -5.704], [2.004, 8.004, -5.714], [2.004, 4.002, -5.71], [6.003, 6.003, -4.164], [6.003, 2.001, -4.164], [2.001, 6.003, -4.164], [2.001, 2.001, -4.164], [8.004, 6.003, -2.616], [0.0, 2.001, -2.616], [4.002, 6.003, -2.616], [4.002, 2.001, -2.616], [0.0, 0.0, -1.308], [0.0, 4.002, -1.308], [4.002, 8.004, -1.308], [4.002, 4.002, -1.308], [6.003, 0.0, 0.0], [6.003, 4.002, 0.0], [2.001, 8.004, 0.0], [2.001, 4.002, 0.0], [6.003, 6.003, 1.549], [6.003, 2.001, 1.549], [2.001, 6.003, 1.549], [2.001, 2.001, 1.549], [8.004, 6.003, 3.098], [0.0, 2.001, 3.098], [4.002, 6.003, 3.098], [4.002, 2.001, 3.098], [0.0, 0.0, 4.406], [0.0, 4.002, 4.406], [4.002, 8.004, 4.406], [4.002, 4.002, 4.406], [6.003, -0.006, 5.703], [6.003, 3.997, 5.703], [2.002, 7.998, 5.701], [2.002, 3.996, 5.701], [6.001, 5.998, 7.277], [6.001, 1.996, 7.276], [1.999, 1.995, 7.274], [1.999, 5.997, 7.275], [-0.001, 5.994, 8.812], [3.998, 5.994, 8.811], [-0.001, 1.992, 8.811], [3.998, 1.992, 8.81], [4.003, 3.992, 10.145], [-0.001, 3.992, 10.146], [-0.001, 7.996, 10.146], [4.002, 7.995, 10.146], [6.002, 3.984, 11.452], [6.002, 7.988, 11.452], [2.001, 7.988, 11.45], [2.001, 3.985, 11.45], [5.993, 5.984, 13.368], [5.993, 1.983, 13.371], [1.992, 1.984, 13.37], [1.992, 5.986, 13.367], [3.995, 3.974, 14.187], [3.994, 7.974, 14.179], [7.997, 3.974, 14.176], [7.997, 7.974, 14.174], [1.998, 5.967, 16.777], [1.998, 1.97, 16.769], [5.995, 5.967, 16.778], [5.995, 1.97, 16.771], [3.998, 3.967, 16.878], [7.999, 3.967, 16.864], [3.997, 7.969, 16.868], [7.999, 7.97, 16.862], [6.011, 1.954, 19.578], [6.011, 5.978, 19.586], [1.988, 1.954, 19.576], [1.988, 5.979, 19.586], [3.997, 3.968, 19.632], [3.997, 7.969, 19.599], [7.999, 3.968, 19.59], [7.999, 7.969, 19.586]]}, "structure_relaxed_in_r2scan": {"lattice_angstrom": [[8.004, 0.0, 0.0], [0.0, 8.004, 0.0], [1.996, -2.045, 39.23]], "species": ["S", "S", "Y", "Y", "S", "S", "Y", "Y", "S", "S", "S", "P", "Y", "Y", "Y", "Y", "P", "P", "P", "S", "In", "In", "In", "In", "P", "P", "P", "P", "Ga", "Ga", "Ga", "Ga", "P", "P", "P", "P", "In", "In", "In", "In", "P", "P", "P", "P", "Ga", "Ga", "Ga", "Ga", "P", "P", "P", "P", "In", "In", "In", "In", "P", "P", "P", "P", "Ga", "Ga", "Ga", "Ga", "P", "P", "P", "P", "In", "In", "In", "In", "P", "P", "P", "P", "Ga", "Ga", "Ga", "Ga", "P", "P", "P", "P", "Y", "Y", "Y", "Y", "S", "S", "S", "S", "S", "S", "S", "S", "Y", "Y", "Y", "Y", "Y", "Y", "Y", "Y", "S", "S", "S", "S"], "cartesian_positions_angstrom": [[3.994, 4.029, -16.833], [8.014, 4.029, -16.833], [6.004, 6.019, -16.851], [6.004, 2.025, -16.877], [3.994, 0.014, -16.812], [8.014, 0.014, -16.812], [2.002, 2.025, -16.842], [2.002, 6.022, -16.724], [6.004, 2.045, -14.214], [6.004, 5.988, -14.199], [2.002, 2.048, -14.167], [2.002, 5.993, -14.068], [3.997, 7.995, -13.4], [0.006, 7.995, -13.4], [0.022, 4.041, -13.343], [3.981, 4.041, -13.343], [6.004, 8.008, -11.488], [2.001, 0.025, -11.476], [6.003, 4.02, -11.455], [2.001, 3.987, -11.364], [6.003, 1.995, -9.955], [6.003, 6.03, -9.942], [2.001, 6.102, -9.862], [2.001, 1.916, -9.823], [4.02, 6.002, -8.348], [7.986, 6.002, -8.348], [4.033, 2.012, -8.34], [7.973, 2.012, -8.339], [-0.002, 0.003, -7.032], [0.0, 4.008, -7.028], [4.005, 8.007, -7.032], [4.003, 4.008, -7.028], [6.004, -0.001, -5.721], [6.003, 4.005, -5.719], [2.002, 8.005, -5.723], [2.002, 4.003, -5.721], [6.003, 6.003, -4.164], [6.003, 2.001, -4.164], [2.001, 6.003, -4.164], [2.001, 2.001, -4.164], [8.004, 6.003, -2.616], [0.0, 2.001, -2.616], [4.002, 6.003, -2.616], [4.002, 2.001, -2.616], [0.0, 0.0, -1.308], [0.0, 4.002, -1.308], [4.002, 8.004, -1.308], [4.002, 4.002, -1.308], [6.003, 0.0, 0.0], [6.003, 4.002, 0.0], [2.001, 8.004, 0.0], [2.001, 4.002, 0.0], [6.003, 6.003, 1.549], [6.003, 2.001, 1.549], [2.001, 6.003, 1.549], [2.001, 2.001, 1.549], [8.004, 6.003, 3.098], [0.0, 2.001, 3.098], [4.002, 6.003, 3.098], [4.002, 2.001, 3.098], [0.0, 0.0, 4.406], [0.0, 4.002, 4.406], [4.002, 8.004, 4.406], [4.002, 4.002, 4.406], [6.003, -0.002, 5.714], [6.003, 4.0, 5.714], [2.001, 8.002, 5.714], [2.001, 4.0, 5.714], [6.002, 6.0, 7.274], [6.002, 1.999, 7.274], [2.0, 1.999, 7.274], [2.0, 6.0, 7.274], [-0.001, 5.996, 8.814], [4.0, 5.997, 8.815], [-0.001, 1.996, 8.814], [4.0, 1.995, 8.815], [4.0, 3.995, 10.141], [-0.002, 3.995, 10.14], [-0.002, 7.997, 10.137], [4.0, 7.997, 10.139], [6.002, 3.99, 11.46], [6.002, 7.993, 11.457], [1.998, 7.993, 11.457], [1.998, 3.99, 11.46], [6.004, 5.994, 13.354], [6.004, 1.984, 13.355], [1.994, 1.984, 13.355], [1.994, 5.994, 13.354], [3.999, 3.984, 14.18], [3.999, 7.985, 14.194], [8.001, 3.984, 14.194], [8.001, 7.985, 14.205], [2.011, 5.967, 16.829], [2.011, 1.99, 16.824], [5.985, 5.967, 16.829], [5.985, 1.99, 16.824], [3.998, 3.979, 16.816], [8.0, 3.98, 16.848], [3.998, 7.98, 16.848], [8.0, 7.979, 16.874], [6.049, 1.928, 19.616], [6.05, 6.027, 19.623], [1.946, 1.928, 19.616], [1.946, 6.027, 19.622], [3.998, 3.978, 19.629], [3.998, 7.979, 19.62], [8.0, 3.978, 19.616], [8.0, 7.98, 19.614]]}}, {"contact_face": "(100)", "contact_strains_percent": [2.4, 2.4], "area_angstrom2": 80.1, "formula": "Ga20In20P46S25Y25", "electron_barrier_eV": 0.37, "hole_barrier_eV": 1.37, "interface_energy_J_per_m2": 0.2, "rough_electron_barriers_at_the_semiconductors_upper_and_lower_faces_from_the_field_in_its_middle_eV": [0.43, 0.3], "k_mesh": [4, 4, 1], "largest_force_eV_per_angstrom": 0.06, "relaxation_settled": true, "thickest_mixed_layer_angstrom": 0.0, "contact_atoms": 50, "contact_atoms_over_3.6_angstrom_from_the_semiconductors": 34, "structure_from_the_learned_potential": {"lattice_angstrom": [[4.002, 8.004, 0.0], [-8.004, 4.002, 0.0], [3.458, -2.749, 39.862]], "species": ["Y", "S", "S", "Y", "Y", "S", "S", "Y", "Y", "S", "S", "S", "S", "S", "S", "Y", "Y", "Y", "Y", "Y", "P", "P", "P", "P", "P", "In", "In", "In", "In", "In", "P", "P", "P", "P", "P", "Ga", "Ga", "Ga", "Ga", "Ga", "P", "P", "P", "P", "P", "In", "In", "In", "In", "In", "P", "P", "P", "P", "P", "Ga", "Ga", "Ga", "Ga", "Ga", "P", "P", "P", "P", "P", "In", "In", "In", "In", "In", "P", "P", "P", "P", "P", "Ga", "Ga", "Ga", "Ga", "Ga", "P", "P", "P", "P", "P", "In", "In", "In", "In", "In", "P", "P", "P", "P", "P", "Ga", "Ga", "Ga", "Ga", "Ga", "P", "P", "P", "P", "P", "P", "Y", "Y", "Y", "Y", "S", "S", "Y", "S", "S", "S", "Y", "S", "Y", "Y", "Y", "S", "S", "S", "S", "Y", "Y", "Y", "Y", "Y", "Y", "S", "S", "S", "S", "S"], "cartesian_positions_angstrom": [[-1.98, 10.046, -17.172], [-3.164, 1.642, -17.036], [3.21, 6.448, -17.021], [-2.772, 4.419, -17.148], [-5.194, 7.671, -17.122], [-2.4, 7.25, -17.041], [-5.562, 4.838, -17.015], [-0.386, 1.206, -17.031], [0.43, 6.877, -17.029], [0.014, 4.043, -16.907], [-1.976, 10.038, -14.496], [-2.774, 4.491, -14.397], [-5.192, 7.599, -14.371], [-0.148, 1.191, -14.277], [0.189, 6.879, -14.28], [-2.504, 7.24, -14.242], [-5.455, 4.843, -14.224], [0.012, 4.039, -13.887], [-3.985, 10.824, -12.729], [-0.014, 9.264, -12.683], [-5.695, 3.879, -11.582], [-2.281, 8.14, -11.578], [2.003, 8.012, -11.357], [1.102, 3.995, -11.306], [-1.112, 4.008, -11.312], [-1.949, 6.088, -9.999], [-6.046, 5.927, -9.99], [1.831, 6.004, -9.808], [-1.827, 2.008, -9.795], [-2.008, 10.013, -9.792], [-3.997, 6.009, -8.476], [-3.943, 2.024, -8.356], [-4.068, 9.993, -8.354], [-0.096, 6.066, -8.246], [0.101, 1.95, -8.24], [-3.997, 4.047, -7.068], [-4.0, 7.969, -7.068], [0.004, -0.031, -6.972], [0.003, 4.011, -6.997], [-0.001, 8.045, -6.976], [-5.975, 3.992, -5.724], [2.021, 4.003, -5.73], [2.002, 8.004, -5.7], [-2.014, 4.001, -5.73], [-2.023, 8.013, -5.724], [-2.001, 10.005, -4.164], [-6.003, 6.003, -4.164], [2.001, 6.003, -4.164], [-2.001, 2.001, -4.164], [-2.001, 6.003, -4.164], [0.0, 10.005, -2.616], [-4.002, 6.003, -2.616], [-4.002, 10.005, -2.616], [0.0, 2.001, -2.616], [0.0, 6.003, -2.616], [-4.002, 4.002, -1.308], [-4.002, 8.004, -1.308], [0.0, 0.0, -1.308], [0.0, 4.002, -1.308], [0.0, 8.004, -1.308], [-6.003, 4.002, 0.0], [2.001, 4.002, 0.0], [2.001, 8.004, 0.0], [-2.001, 4.002, 0.0], [-2.001, 8.004, 0.0], [-2.001, 10.005, 1.549], [-6.003, 6.003, 1.549], [2.001, 6.003, 1.549], [-2.001, 2.001, 1.549], [-2.001, 6.003, 1.549], [0.0, 10.005, 3.098], [-4.002, 6.003, 3.098], [-4.002, 10.005, 3.098], [0.0, 2.001, 3.098], [0.0, 6.003, 3.098], [-4.002, 4.002, 4.406], [-4.002, 8.004, 4.406], [0.0, 0.0, 4.406], [0.0, 4.002, 4.406], [0.0, 8.004, 4.406], [-6.0, 4.02, 5.72], [2.007, 4.019, 5.726], [2.002, 7.967, 5.721], [-2.005, 3.993, 5.709], [-2.003, 7.987, 5.693], [-2.031, 9.993, 7.213], [-2.022, 1.978, 7.233], [-1.976, 6.0, 7.248], [-5.976, 6.029, 7.275], [1.985, 5.994, 7.326], [-0.018, 2.077, 8.762], [-0.046, 9.878, 8.757], [-3.95, 5.953, 8.822], [-3.966, 10.057, 8.845], [-0.036, 5.98, 8.876], [-4.017, 3.811, 10.044], [-3.95, 8.02, 10.062], [0.052, 0.155, 10.09], [-0.156, 3.988, 10.181], [-0.064, 7.959, 10.189], [-5.998, 7.991, 11.375], [-5.918, 4.284, 11.409], [2.027, 8.012, 11.418], [-2.153, 3.821, 11.514], [-2.02, 7.97, 11.662], [2.376, 5.985, 12.227], [-3.834, 5.871, 12.494], [-2.935, 10.322, 12.928], [-2.087, 1.964, 13.681], [1.214, 4.55, 14.208], [0.474, 1.87, 14.469], [-0.76, 10.326, 14.563], [-1.28, 7.605, 14.512], [-4.037, 7.971, 14.58], [-1.65, 4.943, 14.573], [1.34, 7.392, 14.76], [0.65, 1.672, 17.139], [1.087, 4.487, 17.178], [-4.933, 2.504, 17.305], [-4.132, 8.076, 17.324], [-1.763, 4.881, 17.309], [-1.354, 7.693, 17.274], [-3.718, 10.893, 17.244], [-4.556, 5.279, 17.298], [-2.139, 2.114, 17.261], [1.492, 7.318, 17.366], [-4.512, 5.289, 20.107], [1.069, 4.512, 20.019], [-1.336, 7.688, 20.052], [-3.728, 10.888, 20.041], [-2.127, 2.099, 20.057], [-4.137, 8.092, 20.075], [1.475, 7.303, 20.035], [-4.932, 2.492, 20.067], [0.68, 1.695, 19.96], [-1.729, 4.894, 20.03]]}, "structure_relaxed_in_r2scan": {"lattice_angstrom": [[4.002, 8.004, 0.0], [-8.004, 4.002, 0.0], [3.463, -2.736, 39.85]], "species": ["Y", "S", "S", "Y", "Y", "S", "S", "Y", "Y", "S", "S", "S", "S", "S", "S", "Y", "Y", "Y", "Y", "Y", "P", "P", "P", "P", "P", "In", "In", "In", "In", "In", "P", "P", "P", "P", "P", "Ga", "Ga", "Ga", "Ga", "Ga", "P", "P", "P", "P", "P", "In", "In", "In", "In", "In", "P", "P", "P", "P", "P", "Ga", "Ga", "Ga", "Ga", "Ga", "P", "P", "P", "P", "P", "In", "In", "In", "In", "In", "P", "P", "P", "P", "P", "Ga", "Ga", "Ga", "Ga", "Ga", "P", "P", "P", "P", "P", "In", "In", "In", "In", "In", "P", "P", "P", "P", "P", "Ga", "Ga", "Ga", "Ga", "Ga", "P", "P", "P", "P", "P", "P", "Y", "Y", "Y", "Y", "S", "S", "Y", "S", "S", "S", "Y", "S", "Y", "Y", "Y", "S", "S", "S", "S", "Y", "Y", "Y", "Y", "Y", "Y", "S", "S", "S", "S", "S"], "cartesian_positions_angstrom": [[-1.974, 10.028, -17.132], [-3.176, 1.633, -17.025], [3.213, 6.437, -17.029], [-2.804, 4.422, -17.092], [-5.192, 7.662, -17.071], [-2.4, 7.228, -17.039], [-5.576, 4.842, -17.016], [-0.389, 1.216, -17.026], [0.431, 6.86, -17.012], [0.013, 4.039, -16.912], [-1.986, 10.031, -14.463], [-2.768, 4.479, -14.369], [-5.206, 7.585, -14.362], [-0.197, 1.222, -14.277], [0.22, 6.848, -14.277], [-2.514, 7.244, -14.261], [-5.458, 4.815, -14.258], [0.002, 4.029, -13.887], [-4.066, 10.9, -12.81], [0.061, 9.184, -12.76], [-5.758, 3.915, -11.589], [-2.232, 8.093, -11.584], [2.001, 8.007, -11.29], [1.103, 4.002, -11.296], [-1.108, 4.001, -11.297], [-1.94, 6.086, -9.996], [-6.058, 5.92, -9.997], [1.846, 5.982, -9.788], [-1.845, 2.023, -9.782], [-2.008, 10.007, -9.882], [-4.0, 6.004, -8.467], [-3.972, 2.027, -8.365], [-4.038, 9.981, -8.363], [-0.095, 6.057, -8.232], [0.099, 1.949, -8.232], [-4.009, 4.037, -7.076], [-3.993, 7.97, -7.075], [0.002, -0.05, -6.987], [0.002, 4.003, -6.992], [-0.002, 8.056, -6.988], [-5.983, 3.994, -5.718], [2.025, 4.004, -5.725], [2.001, 8.005, -5.7], [-2.022, 4.001, -5.726], [-2.019, 8.013, -5.718], [-2.001, 10.005, -4.164], [-6.003, 6.003, -4.164], [2.001, 6.003, -4.164], [-2.001, 2.001, -4.164], [-2.001, 6.003, -4.164], [0.0, 10.005, -2.616], [-4.002, 6.003, -2.616], [-4.002, 10.005, -2.616], [0.0, 2.001, -2.616], [0.0, 6.003, -2.616], [-4.002, 4.002, -1.308], [-4.002, 8.004, -1.308], [0.0, 0.0, -1.308], [0.0, 4.002, -1.308], [0.0, 8.004, -1.308], [-6.003, 4.002, 0.0], [2.001, 4.002, 0.0], [2.001, 8.004, 0.0], [-2.001, 4.002, 0.0], [-2.001, 8.004, 0.0], [-2.001, 10.005, 1.549], [-6.003, 6.003, 1.549], [2.001, 6.003, 1.549], [-2.001, 2.001, 1.549], [-2.001, 6.003, 1.549], [0.0, 10.005, 3.098], [-4.002, 6.003, 3.098], [-4.002, 10.005, 3.098], [0.0, 2.001, 3.098], [0.0, 6.003, 3.098], [-4.002, 4.002, 4.406], [-4.002, 8.004, 4.406], [0.0, 0.0, 4.406], [0.0, 4.002, 4.406], [0.0, 8.004, 4.406], [-6.002, 4.018, 5.72], [2.005, 4.021, 5.728], [2.001, 7.972, 5.72], [-2.004, 3.993, 5.709], [-2.006, 7.98, 5.692], [-2.034, 9.986, 7.217], [-2.013, 1.978, 7.246], [-1.979, 5.993, 7.262], [-5.972, 6.027, 7.283], [1.986, 6.0, 7.334], [-0.011, 2.073, 8.776], [-0.045, 9.868, 8.752], [-3.953, 5.952, 8.824], [-3.97, 10.05, 8.841], [-0.036, 5.992, 8.89], [-4.016, 3.811, 10.029], [-3.95, 8.02, 10.078], [0.063, 0.131, 10.098], [-0.14, 3.992, 10.194], [-0.094, 7.977, 10.22], [-5.991, 8.007, 11.395], [-5.904, 4.255, 11.4], [2.028, 8.021, 11.428], [-2.158, 3.825, 11.487], [-2.057, 8.034, 11.684], [2.365, 5.994, 12.235], [-3.82, 5.872, 12.525], [-2.98, 10.435, 13.05], [-2.064, 1.98, 13.677], [1.239, 4.571, 14.246], [0.509, 1.839, 14.445], [-0.731, 10.351, 14.551], [-1.274, 7.645, 14.519], [-4.02, 7.988, 14.568], [-1.635, 4.953, 14.535], [1.365, 7.407, 14.726], [0.664, 1.657, 17.116], [1.079, 4.478, 17.183], [-4.925, 2.513, 17.285], [-4.111, 8.061, 17.298], [-1.758, 4.89, 17.253], [-1.329, 7.685, 17.268], [-3.712, 10.884, 17.24], [-4.538, 5.285, 17.286], [-2.123, 2.106, 17.27], [1.499, 7.3, 17.324], [-4.534, 5.285, 20.076], [1.085, 4.523, 20.032], [-1.348, 7.736, 20.036], [-3.712, 10.884, 20.041], [-2.12, 2.066, 20.071], [-4.131, 8.097, 20.066], [1.479, 7.301, 20.024], [-4.925, 2.504, 20.051], [0.682, 1.692, 19.958], [-1.734, 4.898, 20.021]]}}, {"contact_face": "(110)", "contact_strains_percent": [2.4, -3.4], "area_angstrom2": 64.1, "formula": "Ga15In16P36S21Y23", "electron_barrier_eV": 0.86, "hole_barrier_eV": 0.88, "interface_energy_J_per_m2": 0.37, "rough_electron_barriers_at_the_semiconductors_upper_and_lower_faces_from_the_field_in_its_middle_eV": [1.04, 0.68], "k_mesh": [6, 2, 1], "largest_force_eV_per_angstrom": 0.108, "relaxation_settled": true, "thickest_mixed_layer_angstrom": 0.8, "contact_atoms": 44, "contact_atoms_over_3.6_angstrom_from_the_semiconductors": 32, "structure_from_the_learned_potential": {"lattice_angstrom": [[4.002, 4.002, 0.0], [-8.004, 8.004, 0.0], [4.433, -3.175, 39.709]], "species": ["Y", "Y", "Y", "S", "S", "S", "S", "S", "S", "Y", "Y", "Y", "Y", "P", "P", "P", "P", "In", "In", "In", "In", "P", "P", "P", "P", "Ga", "Ga", "Ga", "Ga", "P", "P", "P", "P", "In", "In", "In", "In", "P", "P", "P", "P", "Ga", "Ga", "Ga", "Ga", "P", "P", "P", "P", "In", "In", "In", "In", "P", "P", "P", "P", "Ga", "Ga", "Ga", "Ga", "P", "P", "P", "P", "In", "In", "In", "In", "P", "P", "P", "P", "Ga", "Ga", "Ga", "Y", "P", "P", "P", "P", "Y", "Y", "Y", "S", "S", "S", "S", "S", "S", "Y", "Y", "Y", "Y", "Y", "Y", "S", "S", "S", "Y", "Y", "Y", "S", "S", "S", "Y", "Y", "Y", "S", "S", "S"], "cartesian_positions_angstrom": [[3.449, 3.524, -16.057], [-1.831, 8.752, -15.999], [0.811, 6.12, -15.892], [1.452, 1.524, -15.866], [-3.834, 6.752, -15.871], [-1.238, 4.156, -15.795], [-3.177, 10.208, -14.213], [-0.594, 7.386, -14.076], [2.235, 4.769, -13.9], [-5.062, 8.194, -13.867], [0.084, 2.909, -13.652], [-2.732, 5.435, -13.42], [-4.175, 11.345, -12.05], [-6.388, 9.534, -11.964], [-4.884, 6.367, -11.871], [-1.601, 3.761, -11.6], [-3.127, 7.609, -11.57], [-1.986, 5.753, -9.98], [2.058, 5.737, -9.972], [1.806, 2.773, -9.722], [-2.015, 9.571, -9.754], [-4.076, 10.046, -8.394], [0.015, 6.034, -8.416], [-3.961, 5.867, -8.32], [-0.073, 2.08, -8.265], [0.004, 7.945, -6.982], [-4.019, 7.96, -7.08], [0.06, 0.041, -7.017], [-0.036, 4.085, -7.002], [-2.028, 7.996, -5.738], [-5.971, 7.999, -5.726], [2.017, 4.01, -5.74], [-2.009, 4.005, -5.686], [-2.001, 6.003, -4.164], [-6.003, 6.003, -4.164], [2.001, 2.001, -4.164], [2.001, 6.003, -4.164], [0.0, 6.003, -2.616], [-4.002, 6.003, -2.616], [-4.002, 10.005, -2.616], [0.0, 2.001, -2.616], [0.0, 8.004, -1.308], [-4.002, 8.004, -1.308], [0.0, 0.0, -1.308], [0.0, 4.002, -1.308], [-2.001, 8.004, 0.0], [-6.003, 8.004, 0.0], [2.001, 4.002, 0.0], [-2.001, 4.002, 0.0], [-2.001, 6.003, 1.549], [-6.003, 6.003, 1.549], [2.001, 2.001, 1.549], [2.001, 6.003, 1.549], [0.0, 6.003, 3.098], [-4.002, 6.003, 3.098], [-4.002, 10.005, 3.098], [0.0, 2.001, 3.098], [0.0, 8.004, 4.406], [-4.002, 8.004, 4.406], [0.0, 0.0, 4.406], [0.0, 4.002, 4.406], [-2.017, 7.985, 5.689], [-6.014, 8.078, 5.717], [2.021, 3.935, 5.742], [-1.99, 4.003, 5.698], [-2.11, 10.031, 7.148], [-1.868, 1.982, 7.205], [-2.032, 5.997, 7.262], [-6.002, 9.993, 7.438], [0.089, 6.01, 8.65], [-4.155, 5.945, 8.714], [-3.892, 9.954, 8.923], [-0.05, 1.956, 8.976], [-0.049, 7.938, 9.984], [-0.123, 4.084, 10.006], [-3.877, 7.867, 10.048], [-4.056, 11.9, 10.977], [-2.134, 4.766, 11.165], [-1.889, 6.962, 11.345], [-5.311, 8.678, 11.735], [1.322, 4.202, 11.827], [-0.668, 5.067, 13.437], [-3.533, 7.634, 13.519], [1.841, 2.281, 13.659], [-5.479, 5.599, 13.888], [-0.1, 0.262, 13.899], [-2.698, 3.019, 14.014], [-2.098, 6.316, 15.665], [0.538, 3.659, 15.722], [-4.759, 8.954, 15.717], [-4.1, 4.312, 15.8], [-1.433, 1.63, 15.838], [-6.756, 6.944, 15.833], [1.903, 2.297, 17.81], [-0.772, 4.985, 17.813], [-3.426, 7.632, 17.803], [-5.422, 5.624, 17.79], [-0.096, 0.293, 17.791], [-2.768, 2.977, 17.808], [-1.42, 1.615, 19.789], [-4.109, 4.315, 19.806], [-6.767, 6.961, 19.758], [-4.768, 8.964, 19.774], [0.565, 3.632, 19.789], [-2.102, 6.309, 19.793], [-0.769, 4.974, 21.766], [-3.447, 7.649, 21.763], [1.907, 2.272, 21.76], [-0.071, 0.25, 21.782], [-2.756, 2.957, 21.765], [-5.472, 5.671, 21.763]]}, "structure_relaxed_in_r2scan": {"lattice_angstrom": [[4.002, 4.002, 0.0], [-8.004, 8.004, 0.0], [4.421, -3.178, 39.625]], "species": ["Y", "Y", "Y", "S", "S", "S", "S", "S", "S", "Y", "Y", "Y", "Y", "P", "P", "P", "P", "In", "In", "In", "In", "P", "P", "P", "P", "Ga", "Ga", "Ga", "Ga", "P", "P", "P", "P", "In", "In", "In", "In", "P", "P", "P", "P", "Ga", "Ga", "Ga", "Ga", "P", "P", "P", "P", "In", "In", "In", "In", "P", "P", "P", "P", "Ga", "Ga", "Ga", "Ga", "P", "P", "P", "P", "In", "In", "In", "In", "P", "P", "P", "P", "Ga", "Ga", "Ga", "Y", "P", "P", "P", "P", "Y", "Y", "Y", "S", "S", "S", "S", "S", "S", "Y", "Y", "Y", "Y", "Y", "Y", "S", "S", "S", "Y", "Y", "Y", "S", "S", "S", "Y", "Y", "Y", "S", "S", "S"], "cartesian_positions_angstrom": [[3.48, 3.524, -16.035], [-1.836, 8.791, -15.954], [0.809, 6.125, -15.933], [1.471, 1.531, -15.856], [-3.815, 6.768, -15.861], [-1.232, 4.166, -15.814], [-3.184, 10.214, -14.149], [-0.554, 7.399, -14.094], [2.195, 4.823, -13.939], [-5.067, 8.204, -13.873], [0.107, 2.923, -13.71], [-2.682, 5.467, -13.401], [-4.309, 11.492, -12.127], [-6.374, 9.545, -11.964], [-4.809, 6.388, -11.869], [-1.55, 3.756, -11.58], [-2.994, 7.593, -11.54], [-1.99, 5.73, -9.978], [2.014, 5.732, -9.99], [1.807, 2.74, -9.715], [-2.036, 9.557, -9.836], [-4.064, 10.036, -8.401], [-0.004, 6.019, -8.39], [-3.987, 5.857, -8.338], [-0.092, 2.06, -8.261], [-0.014, 7.946, -6.989], [-4.024, 7.953, -7.094], [0.052, 0.016, -7.023], [-0.046, 4.056, -6.998], [-2.036, 7.993, -5.733], [-5.976, 7.998, -5.724], [2.009, 4.008, -5.731], [-2.023, 4.004, -5.685], [-2.001, 6.003, -4.164], [-6.003, 6.003, -4.164], [2.001, 2.001, -4.164], [2.001, 6.003, -4.164], [0.0, 6.003, -2.616], [-4.002, 6.003, -2.616], [-4.002, 10.005, -2.616], [0.0, 2.001, -2.616], [0.0, 8.004, -1.308], [-4.002, 8.004, -1.308], [0.0, 0.0, -1.308], [0.0, 4.002, -1.308], [-2.001, 8.004, 0.0], [-6.003, 8.004, 0.0], [2.001, 4.002, 0.0], [-2.001, 4.002, 0.0], [-2.001, 6.003, 1.549], [-6.003, 6.003, 1.549], [2.001, 2.001, 1.549], [2.001, 6.003, 1.549], [0.0, 6.003, 3.098], [-4.002, 6.003, 3.098], [-4.002, 10.005, 3.098], [0.0, 2.001, 3.098], [0.0, 8.004, 4.406], [-4.002, 8.004, 4.406], [0.0, 0.0, 4.406], [0.0, 4.002, 4.406], [-2.015, 7.983, 5.692], [-6.011, 8.08, 5.716], [2.016, 3.932, 5.744], [-1.993, 4.001, 5.701], [-2.105, 10.034, 7.152], [-1.867, 1.976, 7.217], [-2.036, 5.992, 7.272], [-6.005, 9.988, 7.452], [0.08, 6.008, 8.659], [-4.153, 5.942, 8.73], [-3.89, 9.954, 8.914], [-0.057, 1.947, 8.987], [-0.058, 7.932, 10.002], [-0.113, 4.077, 10.026], [-3.87, 7.876, 10.057], [-4.043, 11.882, 10.998], [-2.138, 4.768, 11.172], [-1.901, 6.954, 11.36], [-5.311, 8.684, 11.741], [1.345, 4.242, 11.828], [-0.683, 5.049, 13.453], [-3.536, 7.653, 13.56], [1.86, 2.289, 13.686], [-5.472, 5.61, 13.892], [-0.09, 0.276, 13.917], [-2.711, 3.02, 14.015], [-2.099, 6.313, 15.688], [0.54, 3.662, 15.73], [-4.761, 8.963, 15.73], [-4.108, 4.32, 15.789], [-1.431, 1.641, 15.835], [-6.759, 6.953, 15.846], [1.904, 2.291, 17.783], [-0.776, 4.957, 17.811], [-3.444, 7.65, 17.8], [-5.423, 5.623, 17.783], [-0.104, 0.299, 17.782], [-2.789, 2.97, 17.797], [-1.422, 1.628, 19.749], [-4.105, 4.323, 19.787], [-6.771, 6.956, 19.74], [-4.781, 8.97, 19.758], [0.563, 3.64, 19.764], [-2.098, 6.317, 19.752], [-0.793, 4.982, 21.725], [-3.432, 7.644, 21.707], [1.898, 2.303, 21.709], [-0.087, 0.286, 21.715], [-2.758, 2.943, 21.707], [-5.453, 5.669, 21.706]]}}], "notes_on_the_results": {"notes": ["in cells 1, 2 and 3 the two interfaces together are rich in the semiconductor's anions, as the search could choose among a face's endings and add atoms; a real contact with fewer to draw on could have another barrier", "at hole barriers under 0.21 eV the Fermi level is inside r²SCAN's own valence band, whose holes may hold the barrier up", "in 1 of its 3 cells the two crystals have mixed, so the interface isn't abrupt: the barrier there is that of the mixed layer found, and not of the contact's own crystal and face, and the interface energy includes the heat of that reaction, as far as this thin cell and short search let it go", "the search could add or remove atoms at the chemical potentials given, as if from a reservoir, and the interface energy includes what that gained; had the two crystals been their only source, with pure elements left over or the alloy's proportions shifted, the same cells would give 0.54 J/m², or less if those elements reacted in turn", "along (001) this ordered alloy is a stack of pure planes, and the search tried only three of each face's four endings, so which parent compound's layer meets the contact, and a surplus of up to a plane, may come from that limit or from only a slight preference"]}, "run_times": ["structure search with the learned potential PET-MAD, 3 runs (108 to 136 atoms): 314 to 815 s each on 16 vCPUs (AMD EPYC).", "r²SCAN relaxation in our DFT code, 3 runs (108 to 136 atoms): 84 to 109 s each on 16 vCPUs (AMD EPYC, Intel Xeon).", "r²SCAN single point in our DFT code (108 atoms): 330 s on 16 vCPUs (AMD EPYC).", "r²SCAN single point in our DFT code, 2 runs (111 to 136 atoms): 79 to 142 s each on 16 vCPUs (AMD EPYC)."]}